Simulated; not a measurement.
{"formula": "WFeP", "space_group": "P2_1/m", "property": "electric field gradients and quadrupole couplings", "method": {"name": "r²SCAN", "program": "dft", "known_error": "In our tests on 74 crystals, none a known magnet or with a U, 83 quadrupole couplings lay typically 10% from the measured ones, but small ones can be far off, and in four salts with nearly degenerate d orbitals Fe's Mössbauer splittings were mostly 1.6 to 3 times too large."}, "notes": ["The gradients are for atoms at rest. Vzz is the tensor's principal value of largest size. A site's number counts its element's sites in the structure's order.", "Spin–orbit coupling is left out, which can move the gradients at and beside W. In our tests it moved some heavy elements' by next to nothing, and Bi's in Bi₂Se₃ by over half.", "We haven't compared a gradient at W1, W2 and W3 with measurement, so the known error doesn't cover it.", "The gradients are those of the magnetic state, whose order, uneven filling of the orbitals or slight distortion can give a site a gradient or an asymmetry that the structure's symmetry forbids. Where it makes a site's atoms differ, the largest is given.", "The remaining notes are on the crystal's structure and ground state.", "r²SCAN puts the magnetic metals Cr, Fe and Co too low in energy beside many of their compounds, so one that has been made can seem unstable, most of all where that element is among its competing phases."], "caution": "Some of these results are doubtful; see the notes after them.", "values": {"sites": {"W1": {"Vzz_1e21_V_per_m2": -24.5, "asymmetry": 0.21}, "W2": {"Vzz_1e21_V_per_m2": -11.8, "asymmetry": 0.08}, "W3": {"Vzz_1e21_V_per_m2": -21.9, "asymmetry": 0.09}, "Fe1": {"Vzz_1e21_V_per_m2": -2.68, "asymmetry": 0.63, "Vzz_axis": "at 18° to its shortest bond (to P)"}, "Fe2": {"Vzz_1e21_V_per_m2": 1.39, "asymmetry": 0.89, "Vzz_axis": "along b"}, "Fe3": {"Vzz_1e21_V_per_m2": -1.98, "asymmetry": 0.38, "Vzz_axis": "at 28° to its shortest bond (to P)"}, "P1": {"Vzz_1e21_V_per_m2": 2.51, "asymmetry": 0.86}, "P2": {"Vzz_1e21_V_per_m2": 3.04, "asymmetry": 0.37}, "P3": {"Vzz_1e21_V_per_m2": 1.28, "asymmetry": 0.18}}}, "structure": {"cell": {"a": 5.801, "b": 3.701, "c": 10.021, "beta": 90.36}, "sites": [["W", "2e", 0.0267, 0.25, 0.2123], ["W", "2e", 0.5306, 0.25, 0.118], ["W", "2e", 0.6513, 0.25, 0.42], ["Fe", "2e", 0.0171, 0.25, 0.5884], ["Fe", "2e", 0.1391, 0.25, 0.9571], ["Fe", "2e", 0.6351, 0.25, 0.7097], ["P", "2e", 0.2328, 0.25, 0.4137], ["P", "2e", 0.2682, 0.25, 0.7503], ["P", "2e", 0.7664, 0.25, 0.9181]], "relaxed_in": "r²SCAN", "starting_structure": "a calculated one from the Alexandria database"}, "ground_state": {"method": "r²SCAN", "program": "dft", "energy_above_hull_meV_per_atom": 46, "magnetic_order": "ferrimagnetic", "kind_of_order_is_decided_in_this_method": false}, "notes_on_the_results": {"notes": ["By Löwdin's projections, Fe1's d orbitals hold 7.11 electrons, and dxy + dx²−y² − (dxz + dyz)/2 − dz² is −0.06, with z along the axis of Vzz; Fe2's d orbitals hold 7.12 electrons, and dxy + dx²−y² − (dxz + dyz)/2 − dz² is +0.01, with z along the axis of Vzz; Fe3's d orbitals hold 7.11 electrons, and dxy + dx²−y² − (dxz + dyz)/2 − dz² is −0.02, with z along the axis of Vzz. These counts move charge from anions to cations, so they compare only between sites with like neighbours, and to about 0.03 electron. A positive imbalance makes Vzz more positive, but uneven p orbitals, which aren't counted, often outweigh it.", "At W1, W2, W3, P1, P2 and P3, a coarser mesh of k-points may change the gradient by up to a quarter, or by 0.04 × 10²¹ V/m² where it is small.", "Where the asymmetry is near 1, Vzz's sign and axis say little.", "The remaining notes are on the crystal's structure and ground state.", "Another structure of this formula, one built by analogy with a form of MoFeP, in space group Pnma, lies 21 meV per atom below the crystal.", "The magnetic order is undecided, since the lowest states are too close to rank with confidence. DFT often gives a metal weak moments that the real one lacks, so this one's may not be real."]}, "run_times": {"this_property": ["r²SCAN single point with electric field gradients, 2 runs (18 atoms, spin-polarised): 78 s (440 k-points) and 9.4 min (864 k-points) on 16 vCPUs.", "r²SCAN single point (18 atoms, 440 k-points, spin-polarised): 2.9 min on 16 vCPUs (Intel Xeon).", "Together these used 3.6 vCPU-hours."]}}